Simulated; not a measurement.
{"formula": "Sc2Rh5Ir", "space_group": "Pbam", "property": "Mössbauer parameters", "of": {"nucleus": "193Ir"}, "method": {"name": "r²SCAN", "program": "dft", "known_error": "These runs use's own PAW data, which differ from the ground state's."}, "notes": ["Spin–orbit coupling is left out, which can move the gradients at and beside Ir. In our tests it moved some heavy elements' by next to nothing, and Bi's in Bi₂Se₃ by over half."], "structure": {"cell": {"a": 5.51, "b": 11.025, "c": 3.907}, "sites": [["Sc", "4g", 0.2431, 0.1277, 0], ["Rh", "2b", 0, 0, 0.5], ["Rh", "4g", 0.2447, 0.378, 0], ["Rh", "4h", 0.0041, 0.7479, 0.5], ["Ir", "2d", 0, 0.5, 0.5]], "relaxed_in": "r²SCAN", "starting_structure": "a calculated one from the Alexandria database"}, "values": {"sites": {"Ir": {"isomer_shift_mm_per_s": 1.08, "quadrupole_splitting_mm_per_s": -1.68, "Vzz_1e21_V_per_m2": -10.9, "asymmetry": 0.06, "Vzz_axis": "at 45° to its shortest bond (to Rh)"}}}, "ground_state": {"method": "r²SCAN", "program": "dft", "energy_above_hull_meV_per_atom": 0, "magnetic_order": "none"}, "notes_on_the_results": {"notes": ["The parameters are for atoms at rest. Velocities are for the γ ray of 73 keV. The splitting has the sign of eQVzz, for the ground level's tabulated quadrupole moment Q of +751 mb (Stone, IAEA, INDC(NDS)-0833, 2021).", "By Löwdin's projections in the DFT code, Ir's d orbitals hold 7.98 electrons, and dxy + dx²−y² − (dxz + dyz)/2 − dz² is +0.14, with z along the axis of Vzz. These counts move charge from anions to cations, so they compare only between sites with like neighbours, and to about 0.03 electron. A positive imbalance makes Vzz more positive, but uneven p orbitals, which aren't counted, often outweigh it.", "The isomer shift is against Ir metal, from the density at the nucleus by a straight line that is fitted to the measured shifts of 7 sites. So few sites make the known error itself unsure, and five of them are complex ions, which we calculated in salts of our own choice."]}, "run_times": {"this_property": ["r²SCAN single point with electric field gradients (16 atoms, 800 k-points): 3.5 min on 4 vCPUs (Intel Xeon).", "r²SCAN single point with electric field gradients on a coarser k-mesh as a check (16 atoms, 378 k-points): 63 s on 4 vCPUs (Intel Xeon).", "r²SCAN single point (16 atoms, 378 k-points): 23 s on 16 vCPUs (Intel Xeon).", "Together these used 24 vCPU-minutes."]}}